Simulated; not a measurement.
{"formula": "Mg2PN3", "space_group": "Cmc2_1", "property": "Raman spectrum", "method": {"name": "harmonic modes at Γ, from force constants, Born charges and Raman tensors by perturbation theory in r²SCAN, with Placzek's formula for a powder's areas at 532 nm and 300 K, off resonance", "program": "The DFT code, with our own scripts for the modes, their symmetries and their areas", "known_error": "In our tests on 40 insulators, half of 110 measured Raman lines were met within 1.4%, and nine in ten within 7%; the line of largest area was the one that is measured strongest in 8 of 10 crystals (whose spectra we took from memory), and no efficiency was set against a measured one."}, "notes": ["Strongest means of largest area. Widths aren't calculated, and a narrow line may stand taller.", "Stability away from Γ wasn't calculated.", "The remaining notes are on the crystal's structure and ground state.", "The gap in r²SCAN is typically 20 to 30% too narrow, by our tests."], "structure": {"cell": {"a": 9.724, "b": 5.653, "c": 4.707}, "sites": [["Mg", "8b", 0.1633, 0.1662, 0], ["P", "4a", 0, 0.338, 0.4778], ["N", "4a", 0, 0.3901, 0.1233], ["N", "8b", 0.1405, 0.1969, 0.5496]], "relaxed_in": "r²SCAN", "starting_structure": "a calculated one from the Materials Project"}, "values": {"lines_allowed_by_symmetry": 33, "strongest_line_cm-1": 1002, "strongest_line_percent_of_area": 42, "strongest_line_efficiency_1e-9_per_cm_per_sr": 43, "total_efficiency_1e-9_per_cm_per_sr": 100, "lines": [{"frequency_cm-1": 241, "symmetry": "A2", "area_percent_of_strongest": 2, "kinetic_energy_and_motion": "Mg 61%, N 30%"}, {"frequency_cm-1": 275, "symmetry": "A1", "area_percent_of_strongest": 12, "kinetic_energy_and_motion": "Mg 60%, N 24%, P 17%"}, {"frequency_cm-1": 316, "symmetry": "A2", "area_percent_of_strongest": 14, "kinetic_energy_and_motion": "Mg 79%, N 16%"}, {"frequency_cm-1": 417, "symmetry": "A2", "area_percent_of_strongest": 15, "kinetic_energy_and_motion": "N 48%, Mg 44%"}, {"frequency_cm-1": 451, "symmetry": "A1", "area_percent_of_strongest": 7, "kinetic_energy_and_motion": "N 42%, Mg 40%, P 17%"}, {"frequency_cm-1": 651, "symmetry": "B1", "area_percent_of_strongest": 6, "kinetic_energy_and_motion": "N 78%, P 21%"}, {"frequency_cm-1": 661, "symmetry": "A1", "area_percent_of_strongest": 23, "kinetic_energy_and_motion": "N 66%, P 34%"}, {"frequency_cm-1": 978, "symmetry": "B1", "area_percent_of_strongest": 5, "kinetic_energy_and_motion": "N 67%, P 33%; stretches P–N"}, {"frequency_cm-1": 982, "symmetry": "A2", "area_percent_of_strongest": 14, "kinetic_energy_and_motion": "N 66%, P 34%; stretches P–N"}, {"frequency_cm-1": 1002, "symmetry": "A1", "area_percent_of_strongest": 100, "kinetic_energy_and_motion": "N 80%, P 20%; stretches P–N"}], "other_lines_cm-1": [261, 262, 272, 322, 341, 346, 376, 391, 403, 413, 439, 448, 479, 503, 549, 556, 589, 643, 648, 779, 896, 904, 972], "optical_modes_by_where_symmetry_allows_them": {"Raman": "8A2", "Raman and infrared": "9A1 + 7B1 + 9B2"}, "mean_electronic_permittivity": 3.97}, "ground_state": {"method": "r²SCAN", "program": "dft", "energy_above_hull_meV_per_atom": 0, "magnetic_order": "none"}, "notes_on_the_results": {"notes": ["Of the 33 lines, 10 are described in full. What is described has about 83% of the area, and takes in the 8 strongest.", "Polar modes are given at their transverse frequencies, with only the Raman area that is scattered near those. Their longitudinal and oblique waves scatter at other frequencies, up to 1123 cm⁻¹, and are left out of the lines, the total and the shares."]}, "run_times": {"this_property": ["r²SCAN DFPT Γ-point phonons, permittivity and Born charges with their ground state (12 atoms, 72 k-points, 288-point k-mesh for the field's response in a reduced basis): 3.3 min on 16 vCPUs (AMD EPYC).", "r²SCAN DFPT Raman tensors and χ⁽²⁾ with their ground state (12 atoms, 36 k-points, 6×6×6 k-mesh for the field's response in a reduced basis): 7.3 min on 16 vCPUs (AMD EPYC).", "Together these used 2.8 vCPU-hours."]}}